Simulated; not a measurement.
{"formula": "Pt2Ag6Au", "space_group": "C2/m", "property": "electric field gradients and quadrupole couplings", "method": {"name": "r²SCAN", "program": "dft", "known_error": "These runs use's own PAW data, which differ from the ground state's."}, "notes": ["The gradients are for atoms at rest. Vzz is the tensor's principal value of largest size. A coupling is the size of eQVzz/h, for the isotope's tabulated quadrupole moment Q (Stone, IAEA, INDC(NDS)-0833, 2021). A site's number counts its element's sites in the structure's order.", "Spin–orbit coupling is left out, which can move the gradients at and beside Pt and Au. In our tests it moved some heavy elements' by next to nothing, and Bi's in Bi₂Se₃ by over half.", "We haven't compared a gradient at Pt with measurement, so the known error doesn't cover it."], "caution": "Some of these results are doubtful; see the notes after them.", "values": {"sites": {"Pt": {"Vzz_1e21_V_per_m2": 3.35, "asymmetry": 0.06}, "Ag1": {"Vzz_1e21_V_per_m2": -2.64, "asymmetry": 0.57}, "Ag2": {"Vzz_1e21_V_per_m2": 2.94, "asymmetry": 0.61}, "Ag3": {"Vzz_1e21_V_per_m2": -3.26, "asymmetry": 0.09}, "Au": {"Vzz_1e21_V_per_m2": 12.7, "asymmetry": 0.04, "Vzz_axis": "at 88° to its shortest bond (to Pt)", "isotope": "197Au", "quadrupole_coupling_size_MHz": 168, "highest_NQR_line_MHz": 83.8}}}, "structure": {"cell": {"a": 9.136, "b": 4.065, "c": 8.613, "beta": 109.68}, "sites": [["Pt", "4i", 0.3359, 0, 0.7789], ["Ag", "4i", 0.0021, 0, 0.6673], ["Ag", "4i", 0.3303, 0, 0.4437], ["Ag", "4i", 0.332, 0, 0.1123], ["Au", "2a", 0, 0, 0]], "relaxed_in": "r²SCAN", "starting_structure": "a calculated one from the Alexandria database"}, "ground_state": {"method": "r²SCAN", "program": "dft", "energy_above_hull_meV_per_atom": 37, "magnetic_order": "none"}, "notes_on_the_results": {"notes": ["By Löwdin's projections in the DFT code, Au's d orbitals hold 9.75 electrons, and dxy + dx²−y² − (dxz + dyz)/2 − dz² is −0.02, with z along the axis of Vzz. These counts move charge from anions to cations, so they compare only between sites with like neighbours, and to about 0.03 electron. A positive imbalance makes Vzz more positive, but uneven p orbitals, which aren't counted, often outweigh it.", "The gradient at Pt is what is left of large parts that cancel.", "The gradient at Au is less sure than the known error says. Those of linear gold(I) were 11 to 38% too small, and those of square-planar gold(III) up to 1.9 mm/s off, most of all where the measured one is near zero.", "At Pt, Ag1, Ag2 and Ag3, a coarser mesh of k-points may change the gradient by up to a quarter, or by 0.04 × 10²¹ V/m² where it is small."]}, "run_times": {"this_property": ["r²SCAN single point with electric field gradients (9 atoms, 2,800 k-points): 37 s on 16 vCPUs (Intel Xeon).", "r²SCAN single point with electric field gradients on a coarser k-mesh as a check (9 atoms, 1,512 k-points): 56 s on 16 vCPUs (Intel Xeon).", "r²SCAN single point (9 atoms, 675 k-points): 21 s on 16 vCPUs (AMD EPYC).", "Together these used 30 vCPU-minutes."]}}